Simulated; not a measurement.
{"formula": "Mg5Ga2", "space_group": "C2/c", "property": "plasma frequency and Fermi velocity", "method": {"name": "r²SCAN", "program": "The DFT code and BoltzTraP2 26.3.1", "known_error": "In our tests on 28 metals, its plasma frequencies missed the measured ones by 13% in the median and were mostly too high, most of all in the magnets Fe and FeSn, at 1.7 and 2.6 times the measured."}, "notes": ["BoltzTraP2 interpolated the bands from 1664 irreducible k-points. The sums over the Fermi surface are at 300 K, without spin–orbit coupling. The plasma frequency is Drude's, unscreened. All electrons are taken to have one mean free path λ, which isn't calculated. Correlations that make electrons heavier are left out."], "structure": {"cell": {"a": 14.621, "b": 5.359, "c": 7.628, "beta": 100.75}, "sites": [["Mg", "4e", 0, 0.1427, 0.25], ["Mg", "8f", 0.0919, 0.338, 0.9294], ["Mg", "8f", 0.2149, 0.1171, 0.3193], ["Ga", "8f", 0.1077, 0.1972, 0.584]], "relaxed_in": "r²SCAN", "starting_structure": "a calculated one from the Alexandria database"}, "values": {"plasma_frequency_eV": 3.81, "rms_fermi_velocity_1e5_m_per_s": 6.51, "resistivity_times_mean_free_path_1e-16_ohm_m2": 23.8, "lowest_plasma_frequency_eV": 3.18, "highest_plasma_frequency_eV": 4.17, "resistivity_times_mean_free_path_along_best_axis_1e-16_ohm_m2": 20.4, "resistivity_times_mean_free_path_along_worst_axis_1e-16_ohm_m2": 31.4}, "ground_state": {"method": "r²SCAN", "program": "dft", "energy_above_hull_meV_per_atom": 31, "magnetic_order": "none"}, "notes_on_the_results": {"notes": ["The plasma frequency is 4.17 eV at 11° from a, 4.02 along b and 3.18 at 11° from the normal to the ab plane, with a root mean square of 3.81. On their own k-mesh, these sums have 0.28 states per eV and atom at the Fermi level.", "The resistivity times λ is 20.4 × 10⁻¹⁶ Ω m² at 10° from a, 22.0 along b and 31.4 at 10° from the normal to the ab plane, with a harmonic mean of 23.8.", "The remaining notes are on the crystal's structure and ground state.", "The crystal lies 31 meV per atom above another structure of this formula, a measured one (COD 1522852) in space group Ibam."]}, "run_times": {"this_property": ["r²SCAN single point with band energies, 7 runs (14 atoms, 160 k-points): from 8 s (bands at 82 k-points) to 56 s (bands at 1,664 k-points) on 16 vCPUs (AMD EPYC), summing to 2.7 min.", "BoltzTraP2, band interpolation and Boltzmann transport, 4 runs (14 atoms, 6 bands): from 4 s (82 irreducible k-points) to 16 s (1,664 irreducible k-points) on 4 vCPUs (Intel Xeon), summing to 31 s.", "Together these used 46 vCPU-minutes."]}}